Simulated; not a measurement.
{"formula": "YRu2Si2", "space_group": "I4/mmm", "property": "vacancy", "of": {"defect": "Ru vacancy", "charge": 0}, "method": {"name": "r²SCAN supercell, relaxed in a fixed cell", "program": "dft", "known_error": "In 25 pure metals the vacancy's energy was 0.3 eV from the measured one on average and up to 1.1 eV off; no alloy or metallic compound was checked, and of magnetic compounds only two oxides, whose O vacancies were 0.3 and 0.9 eV too high."}, "notes": ["It is in a supercell of 50 atoms that repeats every 9.3 Å.", "In the compound the chemical potential of Ru is at most its element's, and wherever it is lower, the vacancy costs less by as much."], "values": {"formation_energy_with_its_atom_put_in_its_element_eV": 2.68, "the_same_with_no_atom_moved_eV": 2.74, "element_as": "hcp Ru (space group P6_3/mmc)", "change_of_net_moment_muB": 0.0}, "structure": {"cell": {"a": 4.166, "c": 9.533}, "sites": [["Y", "2a", 0, 0, 0], ["Ru", "4d", 0, 0.5, 0.25], ["Si", "4e", 0, 0, 0.367]], "relaxed_in": "r²SCAN", "starting_structure": "a calculated one from the Materials Project"}, "ground_state": {"method": "r²SCAN", "program": "dft", "energy_above_hull_meV_per_atom": 0, "magnetic_order": "none"}, "notes_on_the_results": {"notes": ["Relaxing moves the nearest atoms: 4 Si by 0.06 Å inwards.", "A learned potential (PET-OMat) gave DFT its first guess, and found no other low minimum by pushing the atoms around this vacancy."]}, "run_times": {"this_property": ["The learned potential PET-OMat, relaxations of a supercell with a vacancy (49 atoms, 1 defect position): 21 s on 16 vCPUs (Intel Xeon).", "r²SCAN relaxation in a fixed cell, 2 runs (3×3×3 k-mesh): 44 s (50 atoms, 4 steps) and 50 s (49 atoms, 5 steps) on 16 vCPUs (AMD EPYC).", "r²SCAN single point, 5 runs: from 19 s (5 atoms, 2,000 k-points) to 3.0 min (49 atoms, 200 k-points) on 16 vCPUs (AMD EPYC), summing to 6.1 min.", "r²SCAN single point (5 atoms, 270 k-points): 7 s on 4 vCPUs (AMD EPYC).", "Together these used 2.1 vCPU-hours.", "Its runs, timed or not, include those on the perfect crystal, but not any shared ones behind its element's energy."]}}